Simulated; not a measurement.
{"formula": "CaAgW2O8", "space_group": "P-1", "property": "band gap and magnetic moments under pressure", "method": {"name": "r²SCAN, from cells of slightly less and more volume with the shape and atoms relaxed, at 0 K", "program": "dft", "known_error": "In our tests of r²SCAN on nine mostly stiff crystals without moments, the gap's dE/d ln V was on average 1.0 eV from the measured one and its dE/dP 7 meV per GPa, though a soft crystal's error per GPa can be many times that, and those tests say nothing of a magnet's slopes."}, "notes": ["The slopes leave out spin–orbit coupling, which can change them.", "The remaining notes are on the crystal's structure and ground state.", "r²SCAN can choose the wrong magnetic order, or give one to a crystal that really has none."], "caution": "Some of these results are doubtful; see the notes after them.", "values": {"gap_slope_with_pressure_meV_per_GPa": 9.7, "gap_slope_with_log_volume_eV": -0.63, "least_direct_gap_slope_with_log_volume_eV": -0.29, "log_moment_slope_with_log_volume": -0.06, "hydrostatic_bulk_modulus_GPa": 65.1}, "structure": {"cell": {"a": 4.986, "b": 5.954, "c": 6.209, "alpha": 66.36, "beta": 69.02, "gamma": 88.78}, "sites": [["Ag", "1a", 0, 0, 0], ["Ca", "1e", 0.5, 0.5, 0], ["W", "2i", 0.2513, 0.8191, 0.4911], ["O", "2i", 0.1355, 0.1863, 0.3121], ["O", "2i", 0.235, 0.7578, 0.234], ["O", "2i", 0.2951, 0.536, 0.7071], ["O", "2i", 0.356, -0.0016, 0.6944]], "relaxed_in": "r²SCAN", "starting_structure": "a calculated one from the Alexandria database"}, "ground_state": {"method": "r²SCAN", "program": "dft", "energy_above_hull_meV_per_atom": 32, "band_gap_eV": 0.41, "band_gap_with_spin_orbit_eV": 0.41, "magnetic_order": "antiferromagnetic"}, "notes_on_the_results": {"notes": ["With 2% less and more volume (steps of 0.02 in ln V), and the shape and atoms relaxed, in the same magnetic order, the pressure changes by +1.39 and −1.21 GPa, which is a bulk modulus of 65.1 GPa. Each 1% of volume changes a by 0.08%, b by 0.80% and c by 0.12%, and the angles too.", "The r²SCAN gap changes by +13 meV when squeezed and by −12 meV when stretched, so dE/d ln V is −0.63 eV and dE/dP is 9.7 meV per GPa.", "The least direct gap changes by +6 meV when squeezed and by −6 meV when stretched, so its dE/d ln V is −0.29 eV and its dE/dP is 4.4 meV per GPa.", "The integral of the spin density's size, which is 0.07 μB per atom, changes by +0.13% when squeezed and by −0.12% when stretched, so d ln m/d ln V is −0.06.", "A slope of under 1 eV in the volume is within the method's error, so even its sign is unsure.", "The remaining notes are on the crystal's structure and ground state.", "Without a U, the gap in r²SCAN of a compound with moments on an open d shell can be several times too narrow."]}, "run_times": {"this_property": ["r²SCAN relaxation in a fixed cell, 11 runs (24 atoms, 140 k-points, spin-polarised): from 35 s (2 steps) to 85 s (6 steps) on 16 vCPUs (AMD EPYC), summing to 10 min.", "r²SCAN single point with band energies, 3 runs (24 atoms, 140 k-points, bands at 96 k-points, spin-polarised): 34 to 42 s each on 16 vCPUs (AMD EPYC), summing to 1.9 min.", "Together these used 3.2 vCPU-hours."]}}